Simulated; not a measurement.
{"formula": "Ta6W", "space_group": "R-3", "property": "electric field gradients and quadrupole couplings", "method": {"name": "r²SCAN", "program": "dft", "known_error": "In our tests on 74 crystals, 83 quadrupole couplings of various elements lay typically 10% from the measured ones, and within 25% four times in five, though small ones can be far off."}, "notes": ["The gradients are for atoms at rest. Vzz is the tensor's principal value of largest size. A coupling is the size of eQVzz/h, for the isotope's tabulated quadrupole moment Q (Stone, IAEA, INDC(NDS)-0833, 2021).", "Spin–orbit coupling is left out, which can move the gradients at and beside Ta and W. In our tests it moved some heavy elements' by next to nothing, and Bi's in Bi₂Se₃ by over half.", "We haven't compared a gradient at W with measurement, so the known error doesn't cover it."], "caution": "Some of these results are doubtful; see the notes after them.", "values": {"sites": {"Ta": {"Vzz_1e21_V_per_m2": -4.09, "asymmetry": 0.21, "Vzz_axis": "at 14° to its shortest bond (to W)", "isotope": "181Ta", "quadrupole_coupling_size_MHz": 313, "highest_NQR_line_MHz": 66.8}, "W": {"Vzz_1e21_V_per_m2": -2.24, "asymmetry": 0.0}}}, "structure": {"cell": {"a": 12.265, "c": 2.85}, "sites": [["Ta", "18f", 0.0473, 0.2361, 0.6789], ["W", "3a", 0, 0, 0]], "relaxed_in": "r²SCAN", "starting_structure": "a calculated one from the Alexandria database"}, "ground_state": {"method": "r²SCAN", "program": "dft", "energy_above_hull_meV_per_atom": 20, "magnetic_order": "none"}, "notes_on_the_results": {"notes": ["At Ta, a coarser mesh of k-points changes the gradient by 8%.", "By Löwdin's projections, Ta's d orbitals hold 4.12 electrons, and dxy + dx²−y² − (dxz + dyz)/2 − dz² is +0.02, with z along the axis of Vzz. These counts move charge from anions to cations, so they compare only between sites with like neighbours, and to about 0.03 electron. A positive imbalance makes Vzz more positive, but uneven p orbitals, which aren't counted, often outweigh it.", "At W, a coarser mesh of k-points may change the gradient by up to a quarter, or by 0.04 × 10²¹ V/m² where it is small.", "The remaining notes are on the crystal's structure and ground state.", "Another structure of this formula, one built by analogy with a form of Ta₆Mo, in space group C2/m, lies 13 meV per atom below the crystal."]}, "run_times": {"this_property": ["r²SCAN single point with electric field gradients, 2 runs (7 atoms): 9 s (1,728 k-points) and 15 s (3,430 k-points) on 16 vCPUs (AMD EPYC).", "r²SCAN single point (7 atoms, 864 k-points): 30 s on 4 vCPUs (AMD EPYC).", "Together these used 8.4 vCPU-minutes."]}}